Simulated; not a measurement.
{"formula": "HgCd3Te4", "space_group": "P-4m2", "property": "point defect", "of": {"defect": "Te on Hg's site"}, "method": {"name": "r²SCAN+rVV10 supercell at one k-point, searched from several starting structures in PBEsol, corrected for its size, and set against HSE06's band edges", "program": "VASP 6.6.1, with our DFT code for the band edges and the permittivity, and pydefect 0.10.1 for the correction", "known_error": "This sort of defect wasn't checked systematically, but donors' levels deeper than 0.1 eV were 0.4 eV from measured ones on average, and anion vacancies' 0.6 eV; formation energies were 0.5 eV off for Schottky and Frenkel pairs, nearly all in halides, and a like calculation of neutral oxygen vacancies was 0.8 eV off."}, "notes": ["Charges from +4 to −2 were calculated, in a supercell of 48 atoms whose images lie 10.3 Å apart. There, at one mean-value k-point, away from Γ, VASP relaxed 27 defect structures with PBEsol, and then, with r²SCAN+rVV10, the best at each charge that the defect held. A relaxation stops, often at its first step in the second functional, once it is predicted to gain under 4 meV more in the first or 8 meV in the second, and that gain is counted. One that runs out of steps may have up to 50 meV left. The size correction (after Kumagai and Oba) uses a static permittivity of 12.3 to 13.4 by axis.", "The remaining notes are on the crystal's structure and ground state.", "The ground state's two gaps alone don't show whether spin–orbit coupling has inverted the bands.", "Without spin–orbit coupling, a narrow gap in r²SCAN+rVV10 of a compound of Sb, Te, Hg or Tl can be too wide as well as too narrow.", "With spin–orbit coupling a gap in r²SCAN+rVV10 is usually too narrow, unless the bands are inverted, so it needn't be nearer the real one than the gap without."], "caution": "Some of these results are doubtful; see the notes after them.", "values": {"host_band_gap_eV": 1.11, "stable_charges": [2, 1, 0, -2], "further_charges_may_be_stable": true, "transition_levels": [{"charges": "+2/+1", "above_valence_band_eV": 0.14, "below_conduction_band_eV": 0.97}, {"charges": "+1/0", "above_valence_band_eV": 0.34, "below_conduction_band_eV": 0.77}, {"charges": "0/-2", "above_valence_band_eV": 0.85, "below_conduction_band_eV": 0.26}], "formation_energy_with_fermi_level_at_valence_band_top_eV": {"+2": 0.69, "+1": 0.83, "0": 1.18, "-1": 2.09, "-2": 2.88}, "formation_energy_with_fermi_level_in_mid_gap_eV": 1.18, "growth_for_these_energies": {"favours_the_defect": "most", "chemical_potentials_from_elements_at_0_K_eV": {"Te": 0.0, "Hg": -0.32}, "in_equilibrium_with": ["elemental Te", "solid CdTe from the Materials Project"]}, "opposite_growth": {"chemical_potentials_from_elements_at_0_K_eV": {"Te": -0.32, "Hg": 0.0}, "in_equilibrium_with": ["elemental Hg", "solid CdTe from the Materials Project"], "adds_to_formation_energy_eV": 0.65}, "unpaired_electrons": {"+2": 0, "+1": 1, "0": 0, "-2": 0}, "capture_of_a_carrier": {"charge_before": 1, "captures": "electron", "zero_phonon_line_eV": 0.77, "relaxation_energy_eV": 0.44, "mean_phonon_energy_meV": 13, "huang_rhys_factor": 34.5, "classical_barrier_to_nonradiative_capture_eV": 0.06, "emission_peak_if_radiative_eV": null, "emission_width_at_300_K_eV": null}}, "structure": {"cell": {"a": 4.611, "c": 13.03}, "sites": [["Hg", "1a", 0, 0, 0], ["Cd", "1d", 0, 0, 0.5], ["Cd", "2f", 0.5, 0.5, 0.2501], ["Te", "2g", 0, 0.5, 0.1256], ["Te", "2g", 0, 0.5, 0.625]], "relaxed_in": "r²SCAN+rVV10", "starting_structure": "a calculated one from the Alexandria database"}, "ground_state": {"method": "r²SCAN+rVV10", "program": "our DFT code", "energy_above_hull_meV_per_atom": 3, "magnetic_order": "none"}, "notes_on_the_results": {"notes": ["Aligned by the mean electrostatic potential, HSE06's valence-band top lies 0.22 eV below r²SCAN+rVV10's, and its conduction-band bottom 0.20 eV above r²SCAN+rVV10's, whose gap is 0.70 eV with the supercell's settings. These values leave out spin–orbit coupling, which narrows the ground state's gap by 0.25 eV. Unless it is said below, a deep level stays put while those edges move, so its depth changes by that edge's shift.", "The level (0/−2) takes more than one electron at once, but there the charge −1 lies 0.07 eV higher, so near that a negative U isn't shown.", "At a charge of +2, it has 4 Te at 2.91 to 3.01 Å, where Hg had 4 Te at 2.83 Å. At a charge of +1, with one unpaired electron and 82% of the atoms' spin on two Te, it has 4 Te at 2.89 to 3.36 Å, where Hg had 4 Te at 2.83 Å, and lies 0.6 Å off the site. At a charge of 0, it has 3 Te at 2.89 to 2.95 Å, where Hg had 4 Te at 2.83 Å (of which 1 Te is now 3.68 Å away), and lies 1.0 Å off the site. At a charge of −2, it has 2 Cd at 2.87 Å and 2 Te at 2.97 to 3.05 Å, where Hg had 4 Te at 2.83 Å (of which 2 Te are now 3.87 to 3.90 Å away), and lies 2.0 Å off the site, and one Te atom has moved 1.7 Å away from the defect's site.", "These energies put the crystal 3 meV per atom above its competing phases of other formulas, which is within the functional's error, so it is taken as level with them, which narrows the chemical potentials' range or fixes them.", "At a charge of +1 the defect can capture an electron from the conduction-band bottom, which frees 0.77 eV. The atoms then move, by 7.1 amu^½ Å in mass-weighted distance, and give 0.44 eV to phonons, so the emission peaks at 0.33 eV. Of that relaxation, 0.06 eV is the correction for the cell's size, mostly for the ions' polarisation beyond it. The motion and its forces are only those within the cell. By the forces that set off that motion, the phonons' mean energy is 13 meV, and so the Huang–Rhys factor is 35. That makes the band 0.17 eV wide at half its height in the cold, and 0.36 eV at 300 K. The two states' parabolas cross 0.06 eV up, which is the classical barrier to capture without light. Any error in HSE06's gap passes into these energies. Stiff modes rule the phonons' mean energy, so the Huang–Rhys factor is a lower bound. By these energies so much of what the capture frees goes to phonons that it would hardly give light, so its peak and width are only for information. In our tests in GaN, this method's emission peaks were 0.15 to 0.9 eV too low.", "That near the valence-band top, and at so high a charge, (+2/+1) may not lie in the gap at all, given the error of the correction for the cell's size. That near the conduction-band bottom, and at so high a charge, (0/−2) may not lie in the gap at all, given the error of the correction for the cell's size.", "The level (+2/+1) lies inside r²SCAN's own valence band, and would leave the gap if it moved with that edge to HSE06's. The charge +1 is stable by only 0.10 eV, which is within this method's error, so it may not be stable at all. At a charge of −2 it has moved so far that it is really an interstitial beside a vacancy. Places off the site weren't searched at a charge of +4, and so small an ion may lie lower at one. Only the nearest neighbours are listed, so longer bonds may be left out."]}, "run_times": {"this_property": ["Our DFT code, r²SCAN single point, 2 runs (8 atoms): 8 s (32 k-points) and 12 s (128 k-points) on 4 vCPUs (AMD EPYC).", "Our DFT code, r²SCAN single point with band energies, 3 runs (8 atoms): from 11 s (100 k-points, bands at 3 k-points) to 29 s (100 k-points, bands at 63 k-points) on 4 vCPUs (AMD EPYC), summing to 52 s.", "Our DFT code, HSE06 single point (8 atoms, 50 k-points): 45 s on 16 vCPUs (AMD EPYC).", "Our DFT code, r²SCAN DFPT Γ-point phonons, permittivity and Born charges with their ground state (8 atoms, 128 k-points, further k-points of its own for the field's response): 83 s on 16 vCPUs (AMD EPYC).", "pydefect, finite-size charge corrections, 26 runs: 2 to 4 s each on 4 vCPUs, summing to 60 s.", "Its runs, timed or not, include those on the perfect crystal, and any on an element, but not those behind its hull of competing phases."]}}